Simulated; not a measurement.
{"formula": "Cu6Ag", "space_group": "Immm", "property": "orbital make-up of the electronic states", "method": {"name": "r²SCAN, with Löwdin's projections of the states", "program": "our DFT code", "known_error": "In our tests on 61 crystals, our DFT code and VASP agreed within 0.05 eV on a centre and 1 point on a share nine times in ten, but another choice of orbitals often changes a share by 10 to 60% of itself, and typically moves a centre by 0.1 eV, or by 0.3 for an early metal's d and 0.7 for a metal's p."}, "notes": ["Our DFT code projects the states on free atoms' orbitals, made orthogonal by Löwdin's method, and our own script averages over energy, so counts and shares are approximate.", "A shell's centre is the mean energy of the middle 80% of its filled states, over all its element's atoms, and its marks are the means around their 10% and 90% points. Its count includes its share of the bonds, so a formally empty shell has one too.", "Energies are from the Fermi level, and states are counted down to −12 eV. A shell may have gaps between its marks, so its centre is a mean and needn't be a level. Weight in a distant band can pull a mark far out, and the centre too.", "Densities of states are of both spins, and are converged to about 5%, except beside narrow peaks and in dips. Those at the Fermi level are averaged over about 0.1 eV, so beside a steep edge they take in its tail."], "caution": "Some of these results are doubtful; see the notes after them.", "structure": {"cell": {"a": 2.638, "b": 3.479, "c": 18.807}, "sites": [["Cu", "4i", 0, 0, 0.1485], ["Cu", "4i", 0, 0, 0.2835], ["Cu", "4i", 0, 0, 0.4172], ["Ag", "2a", 0, 0, 0]], "relaxed_in": "r²SCAN", "starting_structure": "a calculated one from the Open Quantum Materials Database"}, "values": {"filled_shells": {"Cu 3d": {"electrons_per_atom": 9.8, "centre_eV": -2.91, "lower_mark_eV": -4.5, "upper_mark_eV": -1.8}, "Ag 4d": {"electrons_per_atom": 9.8, "centre_eV": -5.27, "lower_mark_eV": -6.5, "upper_mark_eV": -3.1}}, "states_at_the_fermi_level_per_eV_per_atom": 0.3, "mean_states_per_eV_per_atom_in_ranges_from_the_fermi_level": {"−1.5 to 0 eV": 0.33, "−0.3 to 0 eV": 0.3, "0 to 0.3 eV": 0.27, "0 to 1.5 eV": 0.26}, "shares_at_the_fermi_level_percent": {"Cu 3d": 29, "Ag 4d": 2, "the rest": 69}, "states_at_the_fermi_level_per_eV_per_atom_of_its_element": {"Cu 3d": 0.1, "Ag 4d": 0.049}}, "ground_state": {"method": "r²SCAN", "program": "our DFT code", "energy_above_hull_meV_per_atom": 57, "magnetic_order": "none"}, "notes_on_the_results": {"notes": ["Within 1.5 eV of the Fermi level the density of states, per eV and atom and averaged over about 0.1 eV, is highest (0.64) at the lower end of that range. Within 1.5 eV of the Fermi level it is lowest (0.24) at +0.90 eV.", "The rest of the states lies in shells that aren't named, such as most elements' outer s, or in no orbital, as between the atoms. At the Fermi level it is so large that the named shells are a poor description. Most metals' empty p shells aren't projected on, so their neighbours' counts and shares take in part of that weight."]}, "run_times": {"this_property": ["Our DFT code, r²SCAN single point with density of states (7 atoms, 14×14×14 k-mesh, 25×25×25 k-mesh for the density of states): 68 s on 16 vCPUs (AMD EPYC)."]}}